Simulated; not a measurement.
{"formula": "SrB4O7", "space_group": "Pmn2_1", "property": "Raman spectrum", "method": {"name": "harmonic modes at Γ, from force constants, Born charges and Raman tensors by perturbation theory in r²SCAN, with Placzek's formula for a powder's areas at 532 nm and 300 K, off resonance", "program": "The DFT code, with our own scripts for the modes, their symmetries and their areas", "known_error": "In our tests on 40 insulators, half of 110 measured Raman lines were met within 1.4%, and nine in ten within 7%; the line of largest area was the one that is measured strongest in 8 of 10 crystals (whose spectra we took from memory), and no efficiency was set against a measured one."}, "notes": ["Strongest means of largest area. Widths aren't calculated, and a narrow line may stand taller.", "Only a few kinds of bond are examined in naming a mode's motion, so it may also stretch others.", "Polar modes are given at their transverse frequencies, with only the Raman area that is scattered within about 15 cm⁻¹ of those. Their longitudinal and oblique waves scatter at other frequencies, and are left out of the lines, the total and the shares.", "The remaining notes are on the crystal's structure and ground state.", "The gap in r²SCAN is typically 20 to 30% too narrow, by our tests."], "caution": "Some of these results are doubtful; see the notes after them.", "structure": {"cell": {"a": 10.719, "b": 4.429, "c": 4.238}, "sites": [["Sr", "2a", 0, 0.2117, 0], ["B", "4b", 0.1217, 0.674, 0.4707], ["B", "4b", 0.249, 0.8218, 0.9954], ["O", "2a", 0, 0.7722, 0.5766], ["O", "4b", 0.1355, 0.7266, 0.1346], ["O", "4b", 0.1414, 0.357, 0.5421], ["O", "4b", 0.2223, 0.868, 0.6383]], "relaxed_in": "r²SCAN", "starting_structure": "a measured one from the Crystallography Open Database"}, "values": {"lines_allowed_by_symmetry": 69, "strongest_line_cm-1": 633, "strongest_line_percent_of_area": 16, "strongest_line_efficiency_1e-9_per_cm_per_sr": 5.9, "total_efficiency_1e-9_per_cm_per_sr": 37, "lines": [{"frequency_cm-1": 100, "symmetry": "A1", "area_percent_of_strongest": 2, "kinetic_energy_and_motion": "Sr 94%"}, {"frequency_cm-1": 114, "symmetry": "B2", "area_percent_of_strongest": 1, "kinetic_energy_and_motion": "Sr 97%"}, {"frequency_cm-1": 137, "symmetry": "B2", "area_percent_of_strongest": 5, "kinetic_energy_and_motion": "Sr 62%, O 29%"}, {"frequency_cm-1": 146, "symmetry": "A1", "area_percent_of_strongest": 17, "kinetic_energy_and_motion": "Sr 63%, O 29%"}, {"frequency_cm-1": 153, "symmetry": "A2", "area_percent_of_strongest": "<1", "kinetic_energy_and_motion": "Sr 79%, O 16%"}, {"frequency_cm-1": 156, "symmetry": "B1", "area_percent_of_strongest": 5, "kinetic_energy_and_motion": "Sr 60%, O 31%"}, {"frequency_cm-1": 166, "symmetry": "B1", "area_percent_of_strongest": "<1", "kinetic_energy_and_motion": "O 72%, B 25%"}, {"frequency_cm-1": 178, "symmetry": "A2", "area_percent_of_strongest": "<1", "kinetic_energy_and_motion": "O 58%, B 22%, Sr 20%"}, {"frequency_cm-1": 260, "symmetry": "B2", "area_percent_of_strongest": "<1", "kinetic_energy_and_motion": "O 88%"}, {"frequency_cm-1": 261, "symmetry": "A2", "area_percent_of_strongest": 65, "kinetic_energy_and_motion": "O 90%"}, {"frequency_cm-1": 280, "symmetry": "A1", "area_percent_of_strongest": 23, "kinetic_energy_and_motion": "O 87%"}, {"frequency_cm-1": 281, "symmetry": "B1", "area_percent_of_strongest": 71, "kinetic_energy_and_motion": "O 97%"}, {"frequency_cm-1": 283, "symmetry": "B2", "area_percent_of_strongest": 1, "kinetic_energy_and_motion": "O 81%, B 18%"}, {"frequency_cm-1": 293, "symmetry": "A1", "area_percent_of_strongest": 3, "kinetic_energy_and_motion": "O 83%, B 17%"}, {"frequency_cm-1": 301, "symmetry": "B2", "area_percent_of_strongest": "<1", "kinetic_energy_and_motion": "O 85%"}, {"frequency_cm-1": 325, "symmetry": "A2", "area_percent_of_strongest": 4, "kinetic_energy_and_motion": "O 90%"}, {"frequency_cm-1": 362, "symmetry": "A1", "area_percent_of_strongest": 50, "kinetic_energy_and_motion": "O 92%"}, {"frequency_cm-1": 419, "symmetry": "A2", "area_percent_of_strongest": 18, "kinetic_energy_and_motion": "O 92%"}, {"frequency_cm-1": 432, "symmetry": "A1", "area_percent_of_strongest": 59, "kinetic_energy_and_motion": "O 97%"}, {"frequency_cm-1": 444, "symmetry": "B1", "area_percent_of_strongest": 7, "kinetic_energy_and_motion": "O 80%, B 20%"}, {"frequency_cm-1": 448, "symmetry": "B2", "area_percent_of_strongest": 1, "kinetic_energy_and_motion": "O 90%"}, {"frequency_cm-1": 490, "symmetry": "A1", "area_percent_of_strongest": 53, "kinetic_energy_and_motion": "O 87%"}, {"frequency_cm-1": 500, "symmetry": "A2", "area_percent_of_strongest": 2, "kinetic_energy_and_motion": "O 62%, B 38%"}, {"frequency_cm-1": 513, "symmetry": "B1", "area_percent_of_strongest": 5, "kinetic_energy_and_motion": "O 95%"}, {"frequency_cm-1": 517, "symmetry": "B2", "area_percent_of_strongest": 3, "kinetic_energy_and_motion": "O 94%"}, {"frequency_cm-1": 534, "symmetry": "A2", "area_percent_of_strongest": 9, "kinetic_energy_and_motion": "O 68%, B 32%"}, {"frequency_cm-1": 554, "symmetry": "B2", "area_percent_of_strongest": 10, "kinetic_energy_and_motion": "O 94%"}, {"frequency_cm-1": 579, "symmetry": "A1", "area_percent_of_strongest": 41, "kinetic_energy_and_motion": "O 76%, B 24%"}, {"frequency_cm-1": 608, "symmetry": "B1", "area_percent_of_strongest": 1, "kinetic_energy_and_motion": "O 89%"}, {"frequency_cm-1": 617, "symmetry": "A2", "area_percent_of_strongest": "<1", "kinetic_energy_and_motion": "O 71%, B 29%"}, {"frequency_cm-1": 625, "symmetry": "B2", "area_percent_of_strongest": "<1", "kinetic_energy_and_motion": "O 88%"}, {"frequency_cm-1": 633, "symmetry": "A1", "area_percent_of_strongest": 100, "kinetic_energy_and_motion": "O 83%, B 17%"}, {"frequency_cm-1": 635, "symmetry": "A1", "area_percent_of_strongest": 5, "kinetic_energy_and_motion": "B 55%, O 45%; stretches B–O"}, {"frequency_cm-1": 638, "symmetry": "A2", "area_percent_of_strongest": "<1", "kinetic_energy_and_motion": "B 75%, O 25%; stretches B–O"}, {"frequency_cm-1": 646, "symmetry": "B1", "area_percent_of_strongest": 2, "kinetic_energy_and_motion": "B 70%, O 29%; stretches B–O"}, {"frequency_cm-1": 655, "symmetry": "B1", "area_percent_of_strongest": "<1", "kinetic_energy_and_motion": "O 64%, B 36%"}, {"frequency_cm-1": 704, "symmetry": "A1", "area_percent_of_strongest": 7, "kinetic_energy_and_motion": "O 54%, B 46%"}, {"frequency_cm-1": 714, "symmetry": "A2", "area_percent_of_strongest": 2, "kinetic_energy_and_motion": "O 67%, B 33%; stretches B–O"}, {"frequency_cm-1": 721, "symmetry": "B2", "area_percent_of_strongest": 4, "kinetic_energy_and_motion": "B 59%, O 41%; stretches B–O"}, {"frequency_cm-1": 734, "symmetry": "A1", "area_percent_of_strongest": 1, "kinetic_energy_and_motion": "O 53%, B 47%; stretches B–O"}, {"frequency_cm-1": 749, "symmetry": "A2", "area_percent_of_strongest": "<1", "kinetic_energy_and_motion": "O 70%, B 30%; stretches B–O"}, {"frequency_cm-1": 778, "symmetry": "B1", "area_percent_of_strongest": "<1", "kinetic_energy_and_motion": "O 54%, B 46%; stretches B–O"}, {"frequency_cm-1": 787, "symmetry": "B2", "area_percent_of_strongest": "<1", "kinetic_energy_and_motion": "O 50%, B 50%; stretches B–O"}, {"frequency_cm-1": 795, "symmetry": "B1", "area_percent_of_strongest": "<1", "kinetic_energy_and_motion": "O 86%; stretches B–O"}, {"frequency_cm-1": 798, "symmetry": "A2", "area_percent_of_strongest": 1, "kinetic_energy_and_motion": "O 87%"}, {"frequency_cm-1": 809, "symmetry": "A1", "area_percent_of_strongest": 4, "kinetic_energy_and_motion": "O 89%"}, {"frequency_cm-1": 812, "symmetry": "B2", "area_percent_of_strongest": 2, "kinetic_energy_and_motion": "O 97%"}, {"frequency_cm-1": 886, "symmetry": "B1", "area_percent_of_strongest": 2, "kinetic_energy_and_motion": "O 65%, B 34%; stretches B–O"}, {"frequency_cm-1": 888, "symmetry": "A1", "area_percent_of_strongest": 6, "kinetic_energy_and_motion": "O 51%, B 49%; stretches B–O"}, {"frequency_cm-1": 893, "symmetry": "B2", "area_percent_of_strongest": 1, "kinetic_energy_and_motion": "O 73%, B 27%; stretches B–O"}, {"frequency_cm-1": 930, "symmetry": "A2", "area_percent_of_strongest": 2, "kinetic_energy_and_motion": "B 60%, O 40%; stretches B–O"}, {"frequency_cm-1": 932, "symmetry": "B1", "area_percent_of_strongest": 5, "kinetic_energy_and_motion": "B 72%, O 28%; stretches B–O"}, {"frequency_cm-1": 950, "symmetry": "B2", "area_percent_of_strongest": "<1", "kinetic_energy_and_motion": "B 85%, O 15%; stretches B–O"}, {"frequency_cm-1": 967, "symmetry": "B2", "area_percent_of_strongest": 3, "kinetic_energy_and_motion": "B 58%, O 42%; stretches B–O"}, {"frequency_cm-1": 972, "symmetry": "B1", "area_percent_of_strongest": 1, "kinetic_energy_and_motion": "B 62%, O 38%; stretches B–O"}, {"frequency_cm-1": 988, "symmetry": "A1", "area_percent_of_strongest": "<1", "kinetic_energy_and_motion": "B 61%, O 39%; stretches B–O"}, {"frequency_cm-1": 995, "symmetry": "A2", "area_percent_of_strongest": "<1", "kinetic_energy_and_motion": "B 62%, O 38%; stretches B–O"}, {"frequency_cm-1": 1012, "symmetry": "B1", "area_percent_of_strongest": "<1", "kinetic_energy_and_motion": "B 54%, O 46%; stretches B–O"}, {"frequency_cm-1": 1045, "symmetry": "A1", "area_percent_of_strongest": 2, "kinetic_energy_and_motion": "B 88%; stretches B–O"}, {"frequency_cm-1": 1058, "symmetry": "B2", "area_percent_of_strongest": "<1", "kinetic_energy_and_motion": "B 82%, O 18%; stretches B–O"}, {"frequency_cm-1": 1061, "symmetry": "B1", "area_percent_of_strongest": "<1", "kinetic_energy_and_motion": "B 57%, O 43%; stretches B–O"}, {"frequency_cm-1": 1064, "symmetry": "B2", "area_percent_of_strongest": 1, "kinetic_energy_and_motion": "B 67%, O 33%; stretches B–O"}, {"frequency_cm-1": 1071, "symmetry": "A2", "area_percent_of_strongest": "<1", "kinetic_energy_and_motion": "O 51%, B 49%; stretches B–O"}, {"frequency_cm-1": 1104, "symmetry": "A2", "area_percent_of_strongest": "<1", "kinetic_energy_and_motion": "B 72%, O 28%; stretches B–O"}, {"frequency_cm-1": 1114, "symmetry": "A1", "area_percent_of_strongest": 4, "kinetic_energy_and_motion": "B 77%, O 23%; stretches B–O"}, {"frequency_cm-1": 1153, "symmetry": "A1", "area_percent_of_strongest": 1, "kinetic_energy_and_motion": "B 51%, O 49%; stretches B–O"}, {"frequency_cm-1": 1169, "symmetry": "A2", "area_percent_of_strongest": 6, "kinetic_energy_and_motion": "B 53%, O 47%; stretches B–O"}, {"frequency_cm-1": 1219, "symmetry": "B1", "area_percent_of_strongest": "<1", "kinetic_energy_and_motion": "B 64%, O 36%; stretches B–O"}, {"frequency_cm-1": 1346, "symmetry": "B2", "area_percent_of_strongest": "<1", "kinetic_energy_and_motion": "B 67%, O 33%; stretches B–O"}], "optical_modes_by_where_symmetry_allows_them": {"Raman": "17A2", "Raman and infrared": "18A1 + 16B1 + 18B2"}, "mean_electronic_permittivity": 3.03}, "ground_state": {"method": "r²SCAN", "program": "dft", "energy_above_hull_meV_per_atom": 0, "magnetic_order": "none"}, "notes_on_the_results": {"notes": ["The line at 281 cm⁻¹ is 71% as strong as the strongest, so the calculation's error could make them change places.", "In the vibration at 633 cm⁻¹, with the largest move of an atom taken as 0.1 Å, the first-order changes of length include −0.03 to +0.05 Å for B–O (1.42 to 1.55 Å long, and changing most at 1.55) and −0.10 to +0.05 Å for Sr–O (2.55 to 3.05 Å long, and changing most at 2.55).", "For the three strongest lines, the sites with at least 15% of the kinetic energy are: O3 (40%), O2 (21%), O4 (18%) and B1 (15%) in the A1 line at 633 cm⁻¹; O3 (56%) and O2 (29%) in the B1 line at 281 cm⁻¹; O2 (39%), O3 (30%) and O4 (18%) in the A2 line at 261 cm⁻¹. An element's sites are numbered in the structure's order.", "A separate calculation of its harmonic spectrum, by frozen waves, found no imaginary mode at its own wavevectors."]}, "run_times": {"this_property": ["r²SCAN DFPT Γ-point phonons, permittivity and Born charges with their ground state (24 atoms, 60 k-points, further k-points of its own for the field's response): 2.2 min on 4 vCPUs (AMD EPYC 9R45).", "r²SCAN DFPT Raman tensors and χ⁽²⁾ with their ground state (24 atoms, 32 k-points, further k-points of its own for the field's response): 36 s on 16 vCPUs (AMD EPYC).", "Together these used 18 vCPU-minutes."]}}